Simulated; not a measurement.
{"formula": "AsI3", "space_group": "R-3", "property": "band gap under pressure", "method": {"name": "r²SCAN+rVV10, from cells of slightly less and more volume with the shape and atoms relaxed, at 0 K", "program": "dft", "known_error": "In our tests of r²SCAN on nine mostly stiff crystals without moments, the gap's dE/d ln V was on average 1.0 eV from the measured one and its dE/dP 7 meV per GPa, though a soft crystal's error per GPa can be many times that."}, "notes": ["Its molecules, chains or layers are only weakly bound to one another, so the modulus, and any slope per GPa, is rough.", "The slopes leave out spin–orbit coupling, which can change them.", "The remaining notes are on the crystal's structure and ground state.", "In a crystal of molecules, the gap in r²SCAN+rVV10 was typically 35 to 45% narrower than by G₀W₀ in our tests.", "With spin–orbit coupling a gap in r²SCAN+rVV10 is usually too narrow, so it needn't be nearer the real one than the gap without."], "caution": "Some of these results are doubtful; see the notes after them.", "values": {"gap_slope_with_pressure_meV_per_GPa": null, "gap_slope_with_log_volume_eV": null, "least_direct_gap_slope_with_log_volume_eV": null, "hydrostatic_bulk_modulus_GPa": 8.6}, "structure": {"cell": {"a": 7.156, "c": 20.42}, "sites": [["As", "6c", 0, 0, 0.1825], ["I", "18f", 0.0055, 0.325, 0.7495]], "relaxed_in": "r²SCAN+rVV10", "starting_structure": "a measured one from the Crystallography Open Database"}, "ground_state": {"method": "r²SCAN+rVV10", "program": "dft", "energy_above_hull_meV_per_atom": 0, "band_gap_eV": 2.34, "band_gap_with_spin_orbit_eV": 2.0, "magnetic_order": "none"}, "notes_on_the_results": {"notes": ["With 2% less and more volume (steps of 0.02 in ln V), and the shape and atoms relaxed, the pressure changes by +0.19 and −0.15 GPa, which is a bulk modulus of 8.6 GPa. Each 1% of volume changes a by 0.24% and c by 0.52%.", "The r²SCAN+rVV10 gap changes by −66 meV when squeezed and by +21 meV when stretched. Those make no single slope. The squeezed side alone gives a dE/d ln V of 3.29 eV and the stretched side 1.04, and neither counts as a result.", "The least direct gap changes by −70 meV when squeezed and by +38 meV when stretched. Those make no single slope. The squeezed side alone gives a dE/d ln V of 3.48 eV and the stretched side 1.91, and neither counts as a result.", "The remaining notes are on the crystal's structure and ground state.", "Its volume ends 6% smaller than in the measured structure from which it began. The calculation leaves out thermal and zero-point expansion."]}, "run_times": {"this_property": ["r²SCAN+rVV10 relaxation in a fixed cell, 5 runs (8 atoms, 162 k-points): from 7 s (1 step) to 14 s (5 steps) on 16 vCPUs (Intel Xeon), summing to 56 s.", "r²SCAN+rVV10 single point with band energies, 3 runs (8 atoms, 50 k-points, bands at 19 k-points): 12 to 13 s each on 4 vCPUs (Intel Xeon), summing to 37 s.", "Together these used 17 vCPU-minutes."]}}